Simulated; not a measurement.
{"formula": "Ca3Ir2Zn3", "space_group": "Cmcm", "property": "Bader charges", "method": {"name": "r²SCAN, with Bader's analysis of the density", "program": "our DFT code", "known_error": "In our tests on over 100 crystals, our DFT code's and VASP's mean charges of an element differed by 0.01 e in the median, and by about 0.3 e at most, in perchlorates, where our DFT code's match a calculation with all the electrons."}, "notes": ["Sites are numbered by element in the order of the structure's list, and are given only where an element's atoms differ by 0.05 e or more.", "A Bader charge is not an oxidation state: in a salt it's usually smaller, and in an alloy it also counts how the atoms share the space.", "Our own script averages the atoms' charges, and gives any maximum of the density on a bond between two like atoms of a non-metal or metalloid to those atoms.", "Electrons between the atoms, as in an electride, count as an atom's unless the density has a maximum there.", "The values leave out spin–orbit coupling."], "structure": {"cell": {"a": 4.295, "b": 10.319, "c": 15.362}, "sites": [["Ca", "4c", 0, 0.1341, 0.25], ["Ca", "8f", 0, 0.4261, 0.1039], ["Ir", "8f", 0, 0.2805, 0.6072], ["Zn", "4c", 0, 0.8268, 0.25], ["Zn", "8f", 0, 0.1495, 0.0367]], "relaxed_in": "r²SCAN", "starting_structure": "a calculated one from the Open Quantum Materials Database"}, "values": {"mean_charges_e": {"Ca": 1.36, "Ir": -1.7, "Zn": -0.23}, "charges_of_unlike_sites_e": {"Zn1": -0.59, "Zn2": -0.05}, "mean_basin_volumes_Å3": {"Ca": 14.7, "Ir": 31.1, "Zn": 21.3}}, "ground_state": {"method": "r²SCAN", "program": "our DFT code", "energy_above_hull_meV_per_atom": 48, "magnetic_order": "none"}, "run_times": {"this_property": ["Our DFT code, r²SCAN single point with Bader charges (16 atoms, 288 k-points): 26 s on 16 vCPUs (Intel Xeon)."]}}